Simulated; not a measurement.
{"formula": "CsU2(PO4)3", "space_group": "P2_1/c", "property": "orbital make-up of the electronic states", "method": {"name": "r²SCAN+U (U = 1 eV on uranium), with Löwdin's projections of the states", "program": "dft", "known_error": "We haven't tested it with a U on an f shell, and without a U another choice of orbitals often changes a share by 10 to 60% of itself, and typically moves a centre by 0.1 eV, or by 0.3 for an early metal's d and 0.7 for a metal's p."}, "notes": ["The DFT code projects the states on free atoms' orbitals, made orthogonal by Löwdin's method, and our own script averages over energy, so counts and shares are approximate.", "A shell's centre is the mean energy of the middle 80% of its filled states, over all its element's atoms, and its marks are the means around their 10% and 90% points. Its count includes its share of the bonds, so a formally empty shell has one too.", "What a shell has below the lowest energy that is counted, as in the 2s bands of N, O and F, is left out, so its count can be short.", "Energies are from the valence-band top, and states are counted down to −12 eV, or −17 for Cs 5p. A shell may have gaps between its marks, so its centre is a mean and needn't be a level. Weight in a distant band can pull a mark far out, and the centre too.", "The U lowers the filled states of the shell that it acts on and raises the empty ones, so these figures depend on its size.", "In reality the 5f states of U are much changed by spin–orbit coupling and by correlation, which are left out, so their figures are only a rough guide.", "The shares of the highest filled and the lowest empty state are means over any states that are degenerate with them. Those within 0.3 eV can differ, since a flatter band nearby can outweigh that state.", "The rest of the states lies in shells that aren't named, such as most elements' outer s, or in no orbital, as between the atoms. Most metals' empty p shells aren't projected on, so their neighbours' counts and shares take in part of that weight.", "The empty d shell of Cs isn't projected on, so the other atoms' shares take in part of that weight.", "The d shell of U is wide enough to take in part of the neighbours' states, so its weight in the filled states can be too high.", "These states are calculated without spin–orbit coupling, which would split Cs 5p.", "The remaining notes are on the crystal's structure and ground state.", "The ground state's moments on uranium are the spins alone, without the orbital moments that spin–orbit coupling brings. The real moments on uranium, and their order, may be quite different, or they may vanish.", "In our tests on UO₂, CeO₂ and CeF₃, the gap in r²SCAN+U was about 1 to 3 eV too narrow (against the measured gaps in Chen and Kaltsoyannis, J. Phys. Chem. C 126, 11426, 2022; Lukens et al., Chemical Science, 2023; and Itoh et al., Journal of Luminescence, 2009).", "With spin–orbit coupling a gap in r²SCAN+U is usually too narrow, so it needn't be nearer the real one than the gap without.", "r²SCAN+U can choose the wrong magnetic order, or give one to a crystal that really has none."], "caution": "The crystal's structure or ground state is in some doubt; see the notes after the results.", "values": {"filled_shells": {"Cs 5p": {"electrons_per_atom": 6.0, "centre_eV": -7.78, "lower_mark_eV": -7.9, "upper_mark_eV": -6.8}, "U 6d": {"electrons_per_atom": 1.4, "centre_eV": -5.6, "lower_mark_eV": -8.8, "upper_mark_eV": -3.0}, "U 5f": {"electrons_per_atom": 2.7, "centre_eV": -1.09, "lower_mark_eV": -5.0, "upper_mark_eV": -0.1}, "P 3p": {"electrons_per_atom": 1.0, "centre_eV": -6.72, "lower_mark_eV": -7.7, "upper_mark_eV": -4.8}, "O 2p": {"electrons_per_atom": 4.9, "centre_eV": -4.4, "lower_mark_eV": -7.6, "upper_mark_eV": -2.4}}, "shares_within_0.3_eV_of_the_valence_band_top_percent": {"U 5f": 91, "O 2p": 8, "the rest": 1}, "shares_within_0.3_eV_of_the_conduction_band_bottom_percent": {"U 5f": 91, "O 2p": 5, "P 3p": 1, "the rest": 3}, "shares_of_the_highest_filled_state_percent": {"U 5f": 88, "O 2p": 11, "the rest": 1}, "shares_of_the_lowest_empty_state_percent": {"U 5f": 92, "O 2p": 4, "U 6d": 1, "P 3p": 1, "the rest": 3}, "other_spins_edge_below_the_valence_band_top_eV": 2.08, "other_spins_edge_above_the_conduction_band_bottom_eV": 0.87, "top_and_bottom_have_opposite_spins": false}, "structure": {"cell": {"a": 9.243, "b": 8.662, "c": 17.736, "beta": 120.59}, "sites": [["Cs", "4e", 0.1683, 0.0084, 0.4127], ["U", "4e", 0.1582, 0.0007, 0.9087], ["U", "4e", 0.4605, 0.5271, 0.2085], ["P", "4e", 0.1912, 0.2329, 0.7397], ["P", "4e", 0.2036, 0.7013, 0.6043], ["P", "4e", 0.5028, 0.7086, 0.4081], ["O", "4e", 0.0333, 0.1817, 0.1711], ["O", "4e", 0.0448, 0.6713, 0.6091], ["O", "4e", 0.147, 0.1347, 0.7972], ["O", "4e", 0.1963, 0.5987, 0.5319], ["O", "4e", 0.2181, 0.6281, 0.0853], ["O", "4e", 0.253, 0.1258, 0.6931], ["O", "4e", 0.3275, 0.148, 0.2955], ["O", "4e", 0.3362, 0.6765, 0.4046], ["O", "4e", 0.3514, 0.17, 0.9994], ["O", "4e", 0.3641, 0.6716, 0.6944], ["O", "4e", 0.4838, 0.1186, 0.6083], ["O", "4e", 0.4866, 0.1111, 0.1612]], "relaxed_in": "r²SCAN+U (U = 1 eV on uranium)", "starting_structure": "a measured one from the Crystallography Open Database"}, "ground_state": {"method": "r²SCAN+U", "program": "dft", "energy_above_hull_meV_per_atom": 0, "magnetic_order": "ferromagnetic", "kind_of_order_is_decided_in_this_method": false}, "notes_on_the_results": {"notes": ["The highest energy at which Cs 5p holds most of the states is −7.67 eV, with no empty range between that and the next filled states.", "The remaining notes are on the crystal's structure and ground state.", "The magnetic order is undecided, since the lowest states are too close to rank with confidence.", "The electrons with a U may settle in several states, and this is the lowest that a search found in this cell.", "The ground state's band edges weren't searched for again with spin–orbit coupling, so its gap with that may be too wide."]}, "run_times": {"this_property": ["r²SCAN+U single point with density of states (72 atoms, 3×3×3 k-mesh, 168-point k-mesh for the density of states, spin-polarised): 19 min on 16 vCPUs (Intel Xeon)."]}}